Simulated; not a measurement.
{"step": "MoO(OH)Br2* + H* → MoOBr2* + H2O*", "face": "hexagonal MoSi₂(10-11)", "about": "Part of a network of reactions for the thermal atomic layer deposition of MoSi2 on itself. The slab was cut from the crystal at rev-vdW-DF2's lattice (a = 4.612, c = 6.600 Å), and is 6.8 Å thick, with its lowest 45% of atoms held and Si outermost. In rev-vdW-DF2 it had the lowest surface energy, by only 0.7%, of 24 endings of 6 low-index faces that aren't polar, each in its smallest cell, at chemical potentials midway between those of the film's equilibria with its two neighbouring solids. In rev-vdW-DF2's tests of this slab with Cl, CO and an adatom, a finer k-mesh than the energies' moved an energy of adsorption by up to 0.02 eV (1.5%), a wider cell (where the site was the same) by 0.02 eV (1.3%), and more held layers by 0.03 eV (2.0%), where the percentages are of those energies' mean size. The solid MoSi2 of a cycle's reactions is the usual form, against which this one's static energy is +0.028 eV an atom in rev-vdW-DF2. The film is taken to be this form of the crystal, though it may grow in another, or be amorphous.", "method": "Plane-wave PAW DFT in our DFT code. rev-vdW-DF2 made the structures and vibrations, from starts that learned potentials proposed, and r²SCAN+rVV10, optB88-vdW and RPBE are single points on those structures. optB88-vdW is close kin to rev-vdW-DF2, so their agreement shows little, and RPBE has no dispersion, so it binds large fragments too weakly. A star marks what is adsorbed. Each fragment is alone in its cell on a clean face, where a film that grows is crowded and rough. Energies are electronic, with no zero-point energy unless they say so. The slab is Mo18Si42, with its lowest 27 atoms held, in a cell of 1.07 nm² by 22.5 Å, with a dipole correction. Its k-mesh is 2×2 shifted for structures and 3×3 for energies, which are extrapolated from a Gaussian smearing of 0.2 eV. Each energy had a search for lower electronic states. rev-vdW-DF2's also tested for a magnet, and the other methods have spin only where it found one. Wavenumbers are with the slab held still, so by the reduced mass the stretch of a bond to one of its atoms is too low, by up to about half where that atom is much the lighter. Reactants and products are each at their lowest found, and apart, from runs that aren't among those timed here. Atoms count as bonded within 1.22 times the sum of their covalent radii plus 0.1 Å, and hollows of different stacking aren't told apart.", "search": "The learned potential PET-MAD began 18 scans and 40 guesses with the bonds half made, and refined the lowest, which it also tried at 24 other places. Another learned potential climbed from 32 copies of the lowest tops. DFT tried 2 of the lowest paths, and a lower one may exist. Moves between sites and conformers are taken to be faster than the step. One calculator jumped between all these structures, which is the likely cause of any warning on its trajectory's energy.", "known_errors": ["Against 15 barriers of small molecules on Ru, Rh, Ir and NiAl, derived from measurements (three are those of functionals that match molecular beams, one of them RPBE), the mean absolute error was 0.41 eV (46% of the mean size) in rev-vdW-DF2, 0.50 (55%) in r²SCAN+rVV10, 0.35 (39%) in optB88-vdW and 0.16 (18%) in RPBE. On average rev-vdW-DF2 put the 7 from the gas 0.56 eV (77%) too low, the 5 splittings on the surface 0.29 eV (31%) too low and the 3 recombinations 0.28 eV (22%) too high. In rev-vdW-DF2, 29 differences between them of over 0.2 eV (0.87 on average) were 58% off, and 86% had the right sign. So rev-vdW-DF2 missed our pass mark (0.2 eV and 25%, with differences under 50% off and 85% right in sign). RPBE met it. Trends between faces are barely tested. No measured case had a halogen, a precursor or a large ligand, or was on Mo or a silicide.", "In all 26 whole reactions that were checked against tabulated enthalpies (of metal halides, carbonyls and RuO₄), all four methods put the way from the gaseous precursor to the film too far uphill, by a mean 1.6 to 1.9 eV a molecule (47% to 57% of the mean size). Their spread doesn't show this error, and how it's shared among the steps is unknown.", "A random 162 steps were searched again on PET-MAD alone, about three times as hard and from another seed. In rev-vdW-DF2 its top was over 0.1 eV lower (about 14% of a typical barrier) in 24, and that much higher in 11. Only 10 of the lower ones were converged saddles that lead to the products, and those were at most 0.5 eV lower.", "As a test of the program alone, VASP made r²SCAN+rVV10 single points on the same structures for 1099 steps of smaller fragments without spin. Its barriers differed from our DFT code's by a mean 0.004 eV (0.6% of their mean size), and by at most 0.03."], "outcome": "On the lowest proposed path DFT couldn't converge this step's saddle, so the barrier is only an estimate, which may be too high or too low. The top is no stationary point: DFT relaxed it with its reacting coordinates held where PET-MAD's path was highest, and with springs on any other bond within the adsorbate that was about to part. ", "reaction_energy_eV": {"rev-vdW-DF2": 0.28, "r²SCAN+rVV10": 0.49, "optB88-vdW": 0.37, "RPBE": 0.16, "range": "0.33 eV, 102% of their mean size (0.21 eV without RPBE)", "signs": "agree"}, "in_rev-vdW-DF2": {"apart": {"MoO(OH)Br2*": "Mo to 2 Mo and 2 Si; Br to 1 Si; O to 1 Si; O to 1 Mo and 1 Si", "H*": "H to 1 Mo and 1 Si", "MoOBr2*": "Mo to 2 Mo and 3 Si; Br to 1 Si; O to 1 Mo and 1 Si", "H2O*": "O to 1 Si"}, "at_the_top": {"bonds_to_the_slab_Å": {"Mo1–Si(s)": [2.37, 2.65], "Mo1–Mo(s)": [2.54, 2.81], "Br2–Si(s)": [2.51], "O4–Si(s)": [1.77], "O6–Si(s)": [1.71], "O6–Mo(s)": [2.19]}, "own_bonds_Å": {"Mo1–Br2": 2.74, "Mo1–Br3": 2.58, "O4–H5": 1.02, "Mo1–O6": 2.09}, "bader_charge_e": -2.09, "bader_charges_e": {"Mo1": 0.78, "Br2": -0.47, "Br3": -0.51, "O4": -1.31, "H5": 0.57, "O6": -1.37, "H7": 0.21}, "work_function_eV": {"clean": 5.07, "with_it": 5.41}, "d_band_centre_of_the_bonded_atoms_when_clean_eV": -0.19, "largest_move_of_a_slab_atom_Å": 0.6, "structure_Å": "Mo1 0.00 0.00 0.67; Br2 1.42 1.76 2.21; Br3 -0.13 -1.33 2.88; O4 -2.50 -2.19 1.18; H5 -1.84 -1.92 1.91; O6 -1.96 0.71 0.56; H7 -3.40 -1.39 0.76; Mo(s) 0.20 -1.09 -1.62; Mo(s) -1.14 1.82 -1.14; Si(s) 1.44 1.62 -0.30; Si(s) 2.27 -1.23 0.10; Si(s) -1.90 -2.38 -0.48; Si(s) -3.57 0.39 0.08"}}, "run_times": ["a search for a fragment's poses with the learned potential PET-MAD (66 atoms): 742 s on 16 vCPUs (AMD EPYC).", "a search for a step's saddles with the learned potential PET-MAD (67 atoms): 1,647 s on 16 vCPUs (AMD EPYC).", "rev-vdW-DF2 search for a saddle and its ends in our DFT code, with the learned potential PET-MAD choosing the steps, 2 runs (67 atoms): 458 to 2,154 s each on 16 vCPUs (Intel Xeon).", "rev-vdW-DF2 relaxation of a slab in our DFT code (60 atoms): 35 s on 16 vCPUs (Intel Xeon).", "rev-vdW-DF2 single point on a slab in our DFT code, with a search for lower electronic states, 3 runs (60 to 67 atoms): 17 to 202 s each on 16 vCPUs (AMD EPYC).", "r²SCAN+rVV10 single point on a slab in our DFT code, with a search for lower electronic states, 2 runs (60 to 67 atoms): 61 to 92 s each on 16 vCPUs (AMD EPYC).", "optB88-vdW single point on a slab in our DFT code, with a search for lower electronic states, 2 runs (60 to 67 atoms): 28 to 101 s each on 16 vCPUs (AMD EPYC, Intel Xeon).", "RPBE single point on a slab in our DFT code, with a search for lower electronic states, 2 runs (60 to 67 atoms): 27 to 34 s each on 16 vCPUs (AMD EPYC, Intel Xeon).", "searches for saddles and their ends with a learned potential, and not DFT (67 atoms): 25 s on one shared H100.", "rev-vdW-DF2 force constants of an adsorbate by finite differences in our DFT code, 2 runs (67 atoms): 204 to 328 s each on 16 vCPUs (AMD EPYC)."]}